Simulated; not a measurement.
{"formula": "MnAs3O9", "space_group": "C222_1", "property": "electric field gradients and quadrupole couplings", "method": {"name": "r²SCAN+U (U = 1.7 eV on Mn)", "program": "dft", "known_error": "In our tests on 74 crystals, none a known magnet or with a U, 83 quadrupole couplings lay typically 10% from the measured ones, but small ones can be far off, and in four salts with nearly degenerate d orbitals Fe's Mössbauer splittings were mostly 1.6 to 3 times too large."}, "notes": ["The gradients are for atoms at rest. Vzz is the tensor's principal value of largest size. A coupling is the size of eQVzz/h, for the isotope's tabulated quadrupole moment Q (Stone, IAEA, INDC(NDS)-0833, 2021). A site's number counts its element's sites in the structure's order.", "The gradients are those of the magnetic state, whose order, uneven filling of the orbitals or slight distortion can give a site a gradient or an asymmetry that the structure's symmetry forbids. Where it makes a site's atoms differ, the largest is given. An NQR line leaves out the hyperfine field of that order, which would split it.", "The remaining notes are on the crystal's structure and ground state.", "In our tests on oxides, the gap in r²SCAN with a U missed measured ones by 0.5 eV on average, and was about as often too wide as too narrow.", "r²SCAN+U can choose the wrong magnetic order, or give one to a crystal that really has none."], "caution": "Some of these results are doubtful; see the notes after them.", "values": {"sites": {"Mn": {"Vzz_1e21_V_per_m2": -5.87, "asymmetry": 0.21, "isotope": "55Mn", "quadrupole_coupling_size_MHz": 46.8, "highest_NQR_line_MHz": 13.9}, "As1": {"Vzz_1e21_V_per_m2": -23.8, "asymmetry": 0.36, "Vzz_axis": "at 21° to its shortest bond (to O)", "isotope": "75As", "quadrupole_coupling_size_MHz": 179, "highest_NQR_line_MHz": 91.4}, "As2": {"Vzz_1e21_V_per_m2": -11.4, "asymmetry": 0.84, "Vzz_axis": "at 31° to its shortest bond (to O)", "isotope": "75As", "quadrupole_coupling_size_MHz": 85.7, "highest_NQR_line_MHz": 47.7}, "O1": {"Vzz_1e21_V_per_m2": 14.8, "asymmetry": 0.65, "isotope": "17O", "quadrupole_coupling_size_MHz": 9.19, "highest_NQR_line_MHz": 2.58}, "O2": {"Vzz_1e21_V_per_m2": 15.7, "asymmetry": 0.27, "isotope": "17O", "quadrupole_coupling_size_MHz": 9.72, "highest_NQR_line_MHz": 2.88}, "O3": {"Vzz_1e21_V_per_m2": 14.7, "asymmetry": 0.64, "isotope": "17O", "quadrupole_coupling_size_MHz": 9.08, "highest_NQR_line_MHz": 2.55}, "O4": {"Vzz_1e21_V_per_m2": 15.7, "asymmetry": 0.32, "isotope": "17O", "quadrupole_coupling_size_MHz": 9.7, "highest_NQR_line_MHz": 2.85}, "O5": {"Vzz_1e21_V_per_m2": 17.4, "asymmetry": 0.22, "isotope": "17O", "quadrupole_coupling_size_MHz": 10.8, "highest_NQR_line_MHz": 3.21}}}, "structure": {"cell": {"a": 9.112, "b": 9.734, "c": 7.299}, "sites": [["Mn", "4a", 0.1833, 0, 0], ["As", "4a", 0.7452, 0, 0], ["As", "8c", 0.0162, 0.2967, 0.4642], ["O", "4b", 0, 0.3713, 0.25], ["O", "8c", 0.0205, 0.1306, 0.046], ["O", "8c", 0.1173, 0.3768, 0.9125], ["O", "8c", 0.1807, 0.3468, 0.5376], ["O", "8c", 0.1894, 0.0523, 0.6974]], "relaxed_in": "r²SCAN+U (U = 1.7 eV on Mn)", "starting_structure": "a calculated one from the Alexandria database"}, "ground_state": {"method": "r²SCAN+U", "program": "dft", "energy_above_hull_meV_per_atom": 121, "magnetic_order": "antiferromagnetic"}, "notes_on_the_results": {"notes": ["By Löwdin's projections, As1's p orbital along the axis of Vzz holds 0.65 electrons, and the two across it 0.66 each on average; As2's p orbital along the axis of Vzz holds 0.66 electrons, and the two across it 0.64 each on average. These counts move charge from anions to cations, so they compare only between sites with like neighbours, and to about 0.03 electron. In our tests an imbalance of under 0.2 electron followed the gradient poorly.", "Where the asymmetry is near 1, Vzz's sign and axis say little.", "The remaining notes are on the crystal's structure and ground state.", "The electrons with a U may settle in several states, and this is the lowest that a search found in this cell."]}, "run_times": {"this_property": ["r²SCAN+U single point with electric field gradients (52 atoms, 64 k-points, spin-polarised): 97 s on 16 vCPUs (AMD EPYC).", "r²SCAN+U single point (52 atoms, 64 k-points, spin-polarised): 1.9 min on 16 vCPUs (AMD EPYC).", "Together these used 57 vCPU-minutes."]}}